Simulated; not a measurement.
{"formula": "Y2Mo0.5Mn1.5O7", "space_group": "Fd-3m", "property": "random alloy", "of": {"alloy": "Y2(Mo1-xMnx)2O7", "x": 0.75}, "method": {"name": "r²SCAN+U (U = 1.7 eV on Mn and 2.7 eV on Mo) on a special quasirandom cell of 88 atoms, at 0 K and without the entropy of mixing; the gap is HSE06's without spin–orbit coupling, from that cell's highest filled level to its lowest empty one", "program": "The DFT code, and icet 4.0 for the arrangement", "known_error": "In our tests on 44 magnetic insulators of 3d metals, HSE06 missed the measured gap, mostly an edge of absorption, by 0.7 eV on average, and was usually too wide."}, "notes": ["The gap is that of one small arrangement, whose outermost levels may lie on a few atoms, so it can differ in a larger cell.", "In our tests two codes' mixing energies differed by up to 1.3 meV per atom, which here would be 0.04 eV in the interaction parameter.", "HSE06 can hold up the moments of an open d shell, and open a false gap in a compound that is really a metal, or make a real gap far too wide.", "r²SCAN+U can choose the wrong magnetic order for an end member, or give one to a crystal that really has none.", "The cell holds only 4 Mo atoms, so it is a rough stand-in for a random alloy.", "The distances are means over each shared site's 6 nearest atoms.", "The formation energy is relative to hcp Y (ferromagnetic in r²SCAN, unlike the real metal; the moments lower that metal by about 40 meV per Y atom), Mn's fitted energy, Mo's fitted energy and O₂'s fitted energy."], "values": {"band_gap_eV": 1.1, "mixing_energy_meV_per_atom": -6.1, "interaction_parameter_eV_per_shared_site": -0.18, "formation_energy_eV_per_atom": -2.926, "net_spin_moment_μB_per_atom": 0.5, "mean_sizes_of_spin_moments_in_atomic_spheres_μB": {"Mn": 2.98, "Mo": 0.55}, "density_g_per_cm3": 5.49, "volume_Å3_per_atom": 11.55, "volume_above_vegards_law_percent": 1.3, "mean_nearest_neighbour_distances_Å": {"Mo–O": 1.96, "Mn–O": 1.95}}, "structure": {"origin_choice": 2, "cell": {"a": 10.053}, "sites": [["Y", "16c", 0, 0, 0], [{"Mo": 0.25, "Mn": 0.75}, "16d", 0.5, 0.5, 0.5], ["O", "8a", 0.125, 0.125, 0.125], ["O", "48f", 0.4193, 0.125, 0.125]], "relaxed_in": "r²SCAN+U", "starting_structure": "one between the relaxed Y2Mo2O7 and Y2Mn2O7, both begun in the structure of Y2Mo2O7, which is a measured one from the Crystallography Open Database"}, "ground_state": {"method": "r²SCAN+U", "program": "dft", "energy_above_hull_meV_per_atom": 40}, "notes_on_the_results": {"notes": ["Among measured and predicted phases the hull is of Y2MoO6 (C2/c), YMn2O5 (Pbam) and YMnO3 (P6_3cm), and lies 46 meV per atom below the end members in this structure, from which the mixing energy is taken.", "The cell's spins were started in the ferromagnetic order that was found for Y2Mn2O7, but any on Mo as they lie in Y2Mo2O7, with its ions' orbitals filled as in the end members. No other start was tried, so a lower state may exist, and a real alloy's spins may be disordered. The mixing energy is taken from each end member's own lowest state, which for Y2Mo2O7 is ferromagnetic.", "The structure is the supercell's average, in Y2Mo2O7's symmetry, and the atoms lie up to 0.18 Å from its sites. A learned potential took the relaxation's first steps, and DFT finished it."]}, "run_times": {"this_property": ["r²SCAN+U single point (22 atoms, 4×4×4 k-mesh, spin-polarised): 73 s on 4 vCPUs (AMD EPYC 7571).", "r²SCAN+U search for the lowest filling of the orbitals, 3 runs (22 atoms, 2×2×2 k-mesh, spin-polarised, light settings): 8 s to 5.0 min each on 4 vCPUs, summing to 6.7 min.", "r²SCAN+U single point, 16 runs: from 9 s (22 atoms, 4×4×4 k-mesh, light settings) to 3.3 min (44 atoms, 32 k-points, spin-polarised, light settings) on 4 vCPUs, summing to 13 min.", "r²SCAN+U single point (44 atoms, 32 k-points, spin-polarised, light settings): 63 s on 16 vCPUs (Intel Xeon).", "r²SCAN+U relaxation, 2 runs (spin-polarised): 20 s (22 atoms, 4×4×4 k-mesh, 5 steps) and 5.1 min (44 atoms, 24 k-points, 9 steps) on 4 vCPUs (AMD EPYC).", "r²SCAN+U relaxation, 6 runs (spin-polarised): from 4 s (22 atoms, 5×5×5 k-mesh, 2 steps) to 11 s (44 atoms, 108 k-points, 2 steps) on one H100 GPU, summing to 40 s.", "r²SCAN+U relaxation (22 atoms, 4×4×4 k-mesh, spin-polarised, 8 steps): 20 s on 16 vCPUs (Intel Xeon 6975P-C).", "r²SCAN+U single point with band energies (22 atoms, 6×6×6 k-mesh, bands at 82 k-points, spin-polarised): 25 s on 16 vCPUs (AMD EPYC).", "r²SCAN+U single point with band energies (22 atoms, 6×6×6 k-mesh, bands at 29 k-points, spin-polarised): 4 s on one H100 GPU.", "The learned potential PET-OMat, first guess at the structure, which DFT may not use (22 atoms): 9 s on 4 vCPUs (AMD EPYC).", "r²SCAN+U single point, 6 runs (22 atoms): from 10 s (4×4×4 k-mesh, light settings) to 42 s (4×4×4 k-mesh, spin-polarised) on 4 vCPUs (Intel Xeon), summing to 2.6 min.", "r²SCAN+U single point, 5 runs (spin-polarised): from 8 s (44 atoms, 32 k-points, light settings) to 10 min (88 atoms, 45 k-points) on 16 vCPUs, summing to 11 min.", "r²SCAN+U relaxation, 5 runs (spin-polarised): from 5 s (22 atoms, 3×3×3 k-mesh, 5 steps) to 11 min (88 atoms, 3×3×3 k-mesh, 7 steps) on 16 vCPUs, summing to 13 min.", "r²SCAN+U single point with band energies, 6 runs (spin-polarised): from 12 s (22 atoms, 6×6×6 k-mesh, bands at 5 k-points) to 16 min (88 atoms, 45 k-points, bands at 75 k-points) on 16 vCPUs, summing to 45 min.", "The learned potential PET-OMat, relaxations of the shaken end members, with the choice of their supercell (88 atoms): 72 s on 4 vCPUs (AMD EPYC).", "icet and the learned potential PET-OMat, search for a special quasirandom structure, and its relaxation to start DFT from (88 atoms): 53 s on 4 vCPUs (AMD EPYC).", "r²SCAN+U relaxation, unconverged (88 atoms, 3×3×3 k-mesh, spin-polarised, 6 steps): 15 min on 16 vCPUs (Intel Xeon).", "HSE06 single point with band energies (88 atoms, 8 k-points, bands at 3 k-points, spin-polarised): 9.8 min on 32 vCPUs (Intel Xeon).", "Together these used 30 vCPU-hours and 44 s of an H100.", "Its runs, timed or not, include those on its pure end members."]}}